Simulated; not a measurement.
{"formula": "AuNbS3", "space_group": "P2_1/m", "property": "band gap under pressure", "method": {"name": "r²SCAN+rVV10, from cells of slightly less and more volume with the shape and atoms relaxed, at 0 K", "program": "dft", "known_error": "In our tests of r²SCAN on nine mostly stiff crystals without moments, the gap's dE/d ln V was on average 1.0 eV from the measured one and its dE/dP 7 meV per GPa, though a soft crystal's error per GPa can be many times that."}, "notes": ["Its molecules, chains or layers are only weakly bound to one another, so the modulus, and any slope per GPa, is rough.", "The slopes leave out spin–orbit coupling, which can change them."], "caution": "The crystal's structure or ground state is in some doubt; see the notes after the results.", "structure": {"cell": {"a": 7.474, "b": 3.288, "c": 9.065, "beta": 108.32}, "sites": [["Au", "2e", 0.0108, 0.25, 0.2969], ["Nb", "2e", 0.5323, 0.25, 0.8032], ["S", "2e", 0.3279, 0.25, 0.3338], ["S", "2e", 0.3235, 0.25, 0.9881], ["S", "2e", 0.7182, 0.25, 0.3275]], "relaxed_in": "r²SCAN+rVV10", "starting_structure": "a calculated one from the Alexandria database"}, "values": {"gap_slope_with_pressure_meV_per_GPa": -47.5, "gap_slope_with_log_volume_eV": 1.88, "least_direct_gap_slope_with_log_volume_eV": 2.15, "hydrostatic_bulk_modulus_GPa": 39.7}, "ground_state": {"method": "r²SCAN+rVV10", "program": "dft", "energy_above_hull_meV_per_atom": 83, "band_gap_eV": 0.16, "band_gap_with_spin_orbit_eV": 0.15, "magnetic_order": "none"}, "notes_on_the_results": {"notes": ["With 1% less and more volume (steps of 0.01 in ln V), and the shape and atoms relaxed, the pressure changes by +0.41 and −0.38 GPa, which is a bulk modulus of 39.7 GPa. Each 1% of volume changes a by 0.04%, b by 0.15% and c by 0.42%, and the angles too.", "The r²SCAN+rVV10 gap changes by −19 meV when squeezed and by +19 meV when stretched, so dE/d ln V is 1.88 eV and dE/dP is −47.5 meV per GPa.", "The least direct gap changes by −21 meV when squeezed and by +22 meV when stretched, so its dE/d ln V is 2.15 eV and its dE/dP is −54.2 meV per GPa.", "The remaining notes are on the crystal's structure and ground state.", "In r²SCAN+rVV10, a gap as narrow as this crystal's is often half the real one, or less."]}, "run_times": {"this_property": ["r²SCAN+rVV10 relaxation in a fixed cell, 9 runs (10 atoms, 192 k-points): from 6 s (3 steps) to 25 s (5 steps) on 16 vCPUs, summing to 2.2 min.", "r²SCAN+rVV10 single point with band energies, 3 runs (10 atoms, 120 k-points): from 5 s to 15 s (both of those: bands at 195 k-points) on 16 vCPUs (AMD EPYC), summing to 26 s.", "Together these used 43 vCPU-minutes."]}}